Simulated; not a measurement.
{"material": "amorphous SiO₂/largely crystalline HfO₂ with an oxide layer of 75% B and 25% Ti", "family": "dipole layers between amorphous silica and largely crystalline hafnia", "design": {"dopant": "B", "codopant": "Ti", "share": 25}, "added_cations_1e14_per_cm2": {"B": 5.44, "Ti": 1.81}, "method": "Learned potentials made this structure. NEP89 quenched the two films, and PET-MAD relaxed them, and then, with every mass set to 25 u, melted the middle of the stack at 5000 K, held it at 3200 K for 4.5 ps, cooled it to 1400 K in 9 ps and then to 100 K, and relaxed it. r²SCAN at 500 eV (PAW, Γ point, dipole correction) then relaxed it for up to 12 steps, towards 0.12 eV/Å. Atoms tagged 0 stayed where the potentials put them, and those tagged 2 moved as one body. The undoped stacks' and crystalline oxides' values were calculated beforehand in the DFT code, with the same PAW files. A threshold shift is the vacuum step of a blank, which is the same stack with a layer of HfO₂, less this stack's.", "check_against_measurements": "This method missed its check: for six elements, differences between mean shifts were 0.32 V off, where 0.25 was allowed and predicting no change gives 0.44. That supports a large change's direction, and not its size. The other quantities are unchecked. No measured shift was compared for B. Measured with Ti alone, in other stacks: about +0.25 V for 1 nm of its oxide (Maeng et al., Applied Physics Letters 96, 082905, 2010).", "limits": "There is no silicon channel, gate metal or fixed charge, and the layer was put at the interface by hand. The potentials have no explicit long-range electrostatics. PET-MAD's energies favour large dipoles more than r²SCAN's do, so it probably exaggerates differences between layers. The slab's free faces can set its gap. The melt's height is fixed by an assumed volume for each oxide, which the added thickness mostly repeats.", "note": "This is one small glass. Its step scatters from glass to glass by 0.6 to 1.2 V, depending on the layer, so only the mean of many is a prediction. A state's shares are as the DFT code divides it among the atoms, and another division would give other shares.", "zero_of_the_shifts": "The blank only adds HfO₂ to HfO₂, which should shift nothing, yet its vacuum step lies 0.26 ± 0.05 V from that of the stack with no layer, for an unknown cause. So the zero of these shifts is unsure by about that much, and those from the blank were mostly more negative than the measured ones. This layer's mean shift is negative from the blank and positive from the stack with no layer, so the calculation doesn't show which way it moves a threshold.", "threshold_shift_of_all_cells_V": {"mean": -0.088, "standard_error": 0.072, "cells": 128, "mean_from_the_stack_with_no_layer": 0.177}, "r2SCAN": {"vacuum_step_hafnia_less_silica_eV": -1.782, "slab_gap_eV": 3.767, "highest_filled_state_shares": {"O": 0.95, "Si": 0.01, "Hf": 0.02, "B": 0.02, "Ti": 0.0}, "lowest_empty_state_shares": {"O": 0.23, "Si": 0.0, "Hf": 0.04, "B": 0.02, "Ti": 0.7}, "threshold_shift_V": 0.262, "largest_force_left_eV_per_angstrom": 0.091, "dopants": {"B": {"effective_coordination_number": 2.98, "oxygen_bond_angstrom": 1.364, "share_of_its_oxygens_on_Si": 0.6, "share_of_its_oxygens_on_Hf": 0.2}, "Ti": {"effective_coordination_number": 3.55, "oxygen_bond_angstrom": 1.802, "share_of_its_oxygens_on_Si": 0.29, "share_of_its_oxygens_on_Hf": 0.57}}, "Si_O_Si_bridges": 42, "oxygens_on_one_Si": 12, "O_O_bonds": 0}, "structure_from_the_learned_potentials": {"cell_angstrom": [10.5, 10.5, 29.0], "elements": "O Si O Si O O O Si O O Si Si O O Si Si O Si O Si O O O O O O Si O O Si Si O Si O O O O O O O O O Si O Si Si Si Si O O O O O O O O Si Si O O O O Si Si O O Si O O O O Si O O Hf O Hf O O O O O O O Hf Hf O Hf O O O O O O O O O O O Hf O Hf O O O Hf Hf O Hf O Hf O O O O Hf O O O O O Hf Hf Hf O Hf O Hf O O O O O Hf Hf O Hf Hf Hf O Hf O Hf O O O B O O B O O O B O Ti Ti O O O B B O O B", "tags": "100110101110011100010110001110011100100000011001011110001000101100111110121121111111111222122111222222212111222122212121222111112221211222211122111111111111111111111", "positions_angstrom": [[7.436, 0.024, 10.579], [8.084, 5.656, 6.726], [2.458, 1.23, 7.923], [0.79, 0.095, 12.871], [4.154, 6.189, 10.064], [4.621, 7.228, 5.632], [2.252, 2.717, 10.039], [8.967, 0.831, 7.311], [3.78, 6.593, 12.632], [6.023, 8.44, 10.938], [1.903, 3.331, 11.496], [7.81, 8.662, 6.928], [7.625, 8.585, 8.561], [8.173, 6.734, 10.632], [3.044, 6.242, 11.24], [6.689, 9.323, 9.721], [8.011, 5.58, 8.355], [2.859, 3.557, 5.894], [8.404, 7.239, 6.4], [8.914, 7.83, 11.549], [5.014, 1.647, 7.369], [10.039, 7.055, 14.96], [0.38, 3.139, 11.982], [6.356, 9.006, 6.296], [0.539, 3.223, 8.091], [4.599, 8.04, 8.095], [7.133, 1.554, 11.026], [9.397, 4.489, 10.356], [7.991, 8.592, 12.62], [5.016, 5.669, 6.046], [3.93, 6.607, 8.521], [9.425, 8.934, 10.51], [1.239, 7.406, 9.331], [2.243, 4.873, 11.379], [9.648, 1.973, 6.362], [4.716, 5.544, 7.623], [0.472, 0.274, 11.24], [10.43, 6.488, 9.079], [6.643, 5.344, 5.962], [5.637, 10.237, 8.885], [2.336, 6.854, 8.279], [2.965, 3.714, 7.505], [6.07, 1.26, 8.516], [8.578, 2.214, 11.151], [6.378, 8.693, 12.541], [10.417, 3.417, 6.572], [4.815, 8.59, 6.566], [0.333, 7.495, 13.627], [9.85, 0.458, 8.605], [10.028, 6.981, 12.326], [0.021, 1.025, 13.988], [2.871, 2.687, 12.604], [1.915, 7.318, 10.809], [3.967, 4.629, 5.299], [7.546, 1.38, 7.869], [0.984, 8.976, 9.171], [6.106, 7.827, 15.335], [3.644, 0.997, 6.781], [3.87, 9.921, 6.35], [9.304, 4.615, 6.342], [6.378, 1.779, 12.441], [1.226, 3.705, 5.59], [9.015, 5.834, 9.584], [9.353, 3.537, 11.64], [8.76, 9.914, 6.523], [3.258, 1.998, 5.534], [10.429, 10.016, 9.859], [3.606, 7.075, 14.93], [6.14, 2.16, 9.868], [8.548, 4.176, 12.891], [0.556, 9.072, 13.371], [2.073, 2.758, 8.457], [5.736, 10.09, 12.992], [3.264, 9.082, 21.88], [8.672, 3.747, 18.382], [8.244, 5.306, 19.533], [1.512, 7.968, 22.165], [4.997, 0.016, 19.852], [3.245, 2.394, 17.898], [10.228, 2.252, 17.64], [8.623, 7.749, 20.077], [8.657, 2.448, 20.013], [4.912, 2.54, 19.98], [5.316, 5.419, 19.201], [3.18, 1.072, 19.532], [3.456, 6.452, 19.604], [6.367, 0.146, 17.745], [10.262, 0.055, 23.268], [8.511, 4.152, 23.694], [5.01, 4.152, 23.701], [5.347, 4.194, 16.348], [8.514, 1.347, 23.643], [1.514, 9.406, 23.692], [5.035, 7.814, 20.078], [6.812, 2.908, 18.237], [0.1, 4.606, 19.05], [10.261, 9.082, 21.879], [8.51, 9.404, 23.694], [5.011, 6.595, 23.644], [3.263, 5.302, 23.27], [10.259, 1.305, 21.683], [3.264, 0.052, 23.271], [1.509, 6.596, 23.637], [6.162, 6.333, 15.937], [1.508, 1.348, 23.64], [10.223, 0.887, 19.422], [10.14, 6.477, 19.607], [5.895, 7.711, 13.724], [6.762, 0.053, 23.27], [3.264, 3.832, 21.879], [8.51, 2.717, 22.168], [8.359, 0.041, 19.336], [6.758, 3.833, 21.88], [3.264, 1.306, 21.688], [5.012, 9.403, 23.697], [1.507, 3.536, 18.054], [6.756, 6.556, 21.688], [10.259, 9.896, 17.799], [6.759, 9.084, 21.878], [1.46, 2.377, 19.891], [10.261, 6.555, 21.684], [8.51, 7.968, 22.168], [6.76, 5.301, 23.272], [1.584, 8.911, 18.045], [6.8, 8.125, 18.175], [8.11, 9.638, 17.348], [3.392, 7.711, 18.157], [4.966, 9.172, 18.321], [1.514, 4.154, 23.694], [3.263, 6.556, 21.686], [5.015, 1.346, 23.646], [2.953, 4.804, 18.643], [8.513, 6.594, 23.638], [4.837, 3.717, 18.191], [6.838, 6.747, 19.593], [10.263, 3.83, 21.879], [5.012, 7.965, 22.169], [1.513, 2.717, 22.166], [10.263, 5.302, 23.267], [1.501, 7.462, 19.96], [6.69, 1.243, 19.502], [8.84, 5.141, 16.897], [5.011, 2.715, 22.171], [6.76, 1.307, 21.686], [2.384, 0.395, 13.06], [6.965, 4.547, 14.597], [8.098, 3.952, 14.17], [4.429, 1.38, 13.726], [0.2, 7.169, 17.751], [6.165, 4.998, 15.627], [2.262, 8.692, 16.098], [1.437, 10.314, 19.696], [7.398, 8.685, 15.727], [3.023, 6.774, 13.752], [8.863, 3.15, 14.999], [9.757, 1.698, 15.543], [10.334, 5.935, 16.368], [3.228, 10.225, 18.006], [8.52, 0.631, 16.022], [4.773, 8.631, 16.102], [3.2, 1.481, 13.137], [3.448, 8.172, 15.748], [1.685, 6.629, 13.653], [1.042, 4.571, 16.379], [5.525, 0.918, 13.073]]}, "structure_after_r2SCAN": {"cell_angstrom": [10.5, 10.5, 29.0], "elements": "O Si O Si O O O Si O O Si Si O O Si Si O Si O Si O O O O O O Si O O Si Si O Si O O O O O O O O O Si O Si Si Si Si O O O O O O O O Si Si O O O O Si Si O O Si O O O O Si O O Hf O Hf O O O O O O O Hf Hf O Hf O O O O O O O O O O O Hf O Hf O O O Hf Hf O Hf O Hf O O O O Hf O O O O O Hf Hf Hf O Hf O Hf O O O O O Hf Hf O Hf Hf Hf O Hf O Hf O O O B O O B O O O B O Ti Ti O O O B B O O B", "tags": "100110101110011100010110001110011100100000011001011110001000101100111110121121111111111222122111222222212111222122212121222111112221211222211122111111111111111111111", "positions_angstrom": [[7.455, -0.015, 10.563], [8.084, 5.656, 6.726], [2.458, 1.23, 7.923], [0.905, 0.075, 12.785], [4.165, 6.175, 10.053], [4.621, 7.228, 5.632], [2.295, 2.734, 10.031], [8.967, 0.831, 7.311], [3.818, 6.614, 12.599], [6.034, 8.407, 10.9], [1.938, 3.325, 11.493], [7.81, 8.662, 6.928], [7.625, 8.585, 8.561], [8.199, 6.712, 10.642], [3.062, 6.238, 11.228], [6.686, 9.313, 9.703], [8.011, 5.58, 8.355], [2.859, 3.557, 5.894], [8.404, 7.239, 6.4], [8.953, 7.82, 11.533], [5.014, 1.647, 7.369], [10.092, 7.082, 14.909], [0.408, 3.126, 11.926], [6.356, 9.006, 6.296], [0.539, 3.223, 8.091], [4.599, 8.04, 8.095], [7.177, 1.513, 11.011], [9.424, 4.455, 10.277], [8.025, 8.602, 12.58], [5.016, 5.669, 6.046], [3.93, 6.607, 8.521], [9.45, 8.931, 10.501], [1.239, 7.407, 9.328], [2.286, 4.866, 11.425], [9.648, 1.973, 6.362], [4.716, 5.544, 7.623], [0.522, 0.284, 11.187], [10.43, 6.488, 9.079], [6.643, 5.344, 5.962], [5.637, 10.237, 8.885], [2.336, 6.854, 8.279], [2.965, 3.714, 7.505], [6.07, 1.26, 8.516], [8.626, 2.17, 11.071], [6.412, 8.645, 12.492], [10.417, 3.417, 6.572], [4.815, 8.59, 6.566], [0.399, 7.507, 13.581], [9.85, 0.458, 8.605], [10.085, 6.978, 12.296], [0.203, 1.06, 13.895], [2.864, 2.649, 12.613], [1.926, 7.307, 10.802], [3.967, 4.629, 5.299], [7.546, 1.38, 7.869], [0.984, 8.976, 9.171], [6.259, 7.738, 15.222], [3.644, 0.997, 6.781], [3.87, 9.921, 6.35], [9.304, 4.615, 6.342], [6.506, 1.668, 12.472], [1.226, 3.705, 5.59], [9.022, 5.826, 9.574], [9.391, 3.497, 11.549], [8.76, 9.914, 6.523], [3.258, 1.998, 5.534], [10.437, 10.018, 9.839], [3.721, 6.917, 14.932], [6.144, 2.128, 9.892], [8.596, 4.145, 12.789], [0.62, 9.078, 13.317], [2.073, 2.758, 8.457], [5.714, 10.006, 12.986], [3.478, 8.974, 21.68], [8.857, 3.658, 18.181], [8.439, 5.203, 19.342], [1.726, 7.859, 21.965], [5.219, -0.067, 19.678], [3.428, 2.292, 17.709], [10.396, 2.177, 17.431], [8.835, 7.64, 19.877], [8.863, 2.354, 19.808], [5.113, 2.446, 19.793], [5.51, 5.335, 18.987], [3.382, 0.985, 19.346], [3.657, 6.362, 19.396], [6.576, 0.058, 17.56], [10.477, -0.054, 23.068], [8.725, 4.044, 23.494], [5.224, 4.043, 23.502], [5.394, 4.139, 16.168], [8.728, 1.238, 23.443], [1.728, 9.298, 23.492], [5.236, 7.718, 19.88], [6.998, 2.831, 18.035], [0.292, 4.494, 18.864], [10.476, 8.974, 21.679], [8.725, 9.296, 23.494], [5.226, 6.486, 23.444], [3.478, 5.194, 23.07], [10.473, 1.196, 21.484], [3.478, -0.057, 23.071], [1.723, 6.488, 23.437], [6.314, 6.264, 15.873], [1.722, 1.239, 23.441], [10.425, 0.795, 19.235], [10.344, 6.362, 19.42], [5.983, 7.592, 13.631], [6.976, -0.056, 23.07], [3.479, 3.724, 21.679], [8.724, 2.608, 21.968], [8.56, -0.054, 19.155], [6.972, 3.725, 21.681], [3.478, 1.197, 21.488], [5.227, 9.295, 23.498], [1.699, 3.448, 17.844], [6.971, 6.448, 21.488], [10.459, 9.815, 17.619], [6.974, 8.975, 21.678], [1.647, 2.277, 19.688], [10.476, 6.446, 21.484], [8.725, 7.859, 21.968], [6.975, 5.193, 23.072], [1.772, 8.827, 17.878], [7.012, 8.046, 18.009], [8.318, 9.535, 17.169], [3.591, 7.608, 17.945], [5.174, 9.093, 18.15], [1.729, 4.046, 23.494], [3.477, 6.447, 21.487], [5.23, 1.238, 23.446], [3.13, 4.697, 18.481], [8.728, 6.485, 23.438], [5.009, 3.623, 18.014], [7.04, 6.643, 19.397], [10.477, 3.722, 21.679], [5.226, 7.857, 21.969], [1.728, 2.608, 21.967], [10.477, 5.194, 23.067], [1.715, 7.364, 19.777], [6.895, 1.156, 19.296], [9.024, 5.084, 16.733], [5.225, 2.607, 21.971], [6.975, 1.199, 21.486], [2.51, 0.318, 12.929], [7.009, 4.515, 14.447], [8.139, 3.906, 14.052], [4.497, 1.385, 13.671], [0.411, 7.076, 17.591], [6.236, 4.95, 15.488], [2.434, 8.671, 15.941], [1.634, 10.221, 19.52], [7.556, 8.602, 15.568], [3.097, 6.722, 13.746], [8.876, 3.091, 14.898], [9.865, 1.685, 15.408], [10.519, 5.858, 16.203], [3.438, 10.128, 17.859], [8.694, 0.538, 15.855], [4.938, 8.566, 15.956], [3.27, 1.438, 13.076], [3.61, 8.081, 15.664], [1.748, 6.643, 13.678], [1.213, 4.468, 16.182], [5.586, 0.847, 13.064]]}, "run_times": ["melt and quench of 2 cells with the learned potential PET-MAD, 64 runs (165 atoms): 2,406 to 5,073 s each on 4 vCPUs (AMD EPYC, Intel Xeon).", "r²SCAN relaxation, 128 runs (165 atoms): 118 to 1,093 s each on 16 vCPUs (AMD EPYC, Intel Xeon).", "HSE06 single point, 4 runs (165 atoms): 463 to 652 s each on 16 vCPUs (AMD EPYC, Intel Xeon)."]}